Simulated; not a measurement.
{"formula": "TlZr2TaO8", "space_group": "Cmmm", "property": "spin–orbit splittings at the band edges", "method": {"name": "r²SCAN with spin–orbit coupling", "program": "dft", "known_error": "In our tests on 11 semiconductors with no atom heavier than tellurium, r²SCAN's split-off energies were typically 5% under the measured ones (in Carrier and Wei, arXiv:cond-mat/0403409), while its gaps are usually too narrow, and its spin splittings have had only one test against measurement (Sakano et al., arXiv:1205.3005)."}, "notes": ["The bands, and so the gap, were made self-consistent with spin–orbit coupling, with no atom moved.", "The crystal has an inversion, which with time reversal keeps every level twofold, so no band's spins are split.", "The remaining notes are on the crystal's structure and ground state.", "The gap in r²SCAN is typically 20 to 30% too narrow, by our tests."], "values": {"r²SCAN_gap_without_the_coupling_eV": 2.19, "r²SCAN_gap_with_the_coupling_eV": 2.21, "valence_top_at": "Γ", "conduction_bottom_at": "Γ", "valence_spin_splitting_meV": 0, "valence_spin_splitting_coefficient_α_eV_Å": 0, "conduction_spin_splitting_meV": 0, "conduction_spin_splitting_coefficient_α_eV_Å": 0}, "structure": {"cell": {"a": 6.806, "b": 6.888, "c": 6.612}, "sites": [["Tl", "2a", 0, 0, 0], ["Zr", "4l", 0, 0.5, 0.2528], ["Ta", "2d", 0, 0, 0.5], ["O", "4g", 0.3142, 0, 0], ["O", "4h", 0.2965, 0, 0.5], ["O", "8n", 0, 0.1981, 0.2823]], "relaxed_in": "r²SCAN", "starting_structure": "a calculated one from the Alexandria database"}, "ground_state": {"method": "r²SCAN", "program": "dft", "energy_above_hull_meV_per_atom": 59, "magnetic_order": "none"}, "notes_on_the_results": {"notes": ["Without the coupling, neither edge is a threefold level that lies clear of the other bands, so no split-off energy is given."]}, "run_times": {"this_property": ["r²SCAN+SOC single point with band energies (12 atoms, 72 k-points, with a search for the band edges over many further k-points): 10 s on 16 vCPUs (Intel Xeon)."]}}